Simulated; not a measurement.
{"material": "amorphous SiO₂/largely crystalline HfO₂ with an oxide layer of 75% Th and 25% Sr", "family": "dipole layers between amorphous silica and largely crystalline hafnia", "design": {"dopant": "Sr", "codopant": "Th", "share": 75}, "added_cations_1e14_per_cm2": {"Sr": 1.81, "Th": 5.44}, "method": "Learned potentials made this structure. NEP89 quenched the two films, and PET-MAD relaxed them, and then, with every mass set to 25 u, melted the middle of the stack at 5000 K, held it at 3200 K for 4.5 ps, cooled it to 1400 K in 9 ps and then to 100 K, and relaxed it. r²SCAN at 500 eV (PAW, Γ point, dipole correction) then relaxed it for up to 12 steps, towards 0.12 eV/Å. Atoms tagged 0 stayed where the potentials put them, and those tagged 2 moved as one body. The undoped stacks' and crystalline oxides' values were calculated beforehand in the DFT code, with the same PAW files. A threshold shift is the vacuum step of a blank, which is the same stack with a layer of HfO₂, less this stack's.", "check_against_measurements": "This method missed its check: for six elements, differences between mean shifts were 0.32 V off, where 0.25 was allowed and predicting no change gives 0.44. That supports a large change's direction, and not its size. The other quantities are unchecked. Measured with Sr alone, in other stacks: the most negative of five caps of unknown dose (Kirsch et al., Applied Physics Letters, 2008), whose shifts were 0.25 to 0.6 V in size (Sivasubramani et al., VLSI Symposium 2007). No measured shift was compared for Th.", "limits": "There is no silicon channel, gate metal or fixed charge, and the layer was put at the interface by hand. The potentials have no explicit long-range electrostatics. PET-MAD's energies favour large dipoles more than r²SCAN's do, so it probably exaggerates differences between layers. The slab's free faces can set its gap. The melt's height is fixed by an assumed volume for each oxide, which the added thickness mostly repeats.", "note": "This is one small glass. Its step scatters from glass to glass by 0.6 to 1.2 V, depending on the layer, so only the mean of many is a prediction. A state's shares are as the DFT code divides it among the atoms, and another division would give other shares.", "zero_of_the_shifts": "The blank only adds HfO₂ to HfO₂, which should shift nothing, yet its vacuum step lies 0.26 ± 0.05 V from that of the stack with no layer, for an unknown cause. So the zero of these shifts is unsure by about that much, and those from the blank were mostly more negative than the measured ones.", "threshold_shift_of_all_cells_V": {"mean": -0.555, "standard_error": 0.072, "cells": 128, "mean_from_the_stack_with_no_layer": -0.291}, "r2SCAN": {"vacuum_step_hafnia_less_silica_eV": -1.574, "slab_gap_eV": 4.171, "highest_filled_state_shares": {"O": 0.93, "Si": 0.01, "Hf": 0.01, "Th": 0.04, "Sr": 0.01}, "lowest_empty_state_shares": {"O": 0.4, "Si": 0.0, "Hf": 0.6, "Th": 0.0, "Sr": 0.0}, "threshold_shift_V": -0.37, "largest_force_left_eV_per_angstrom": 0.26, "dopants": {"Sr": {"effective_coordination_number": 5.59, "oxygen_bond_angstrom": 2.519, "share_of_its_oxygens_on_Si": 0.58, "share_of_its_oxygens_on_Hf": 0.25}, "Th": {"effective_coordination_number": 5.94, "oxygen_bond_angstrom": 2.344, "share_of_its_oxygens_on_Si": 0.35, "share_of_its_oxygens_on_Hf": 0.65}}, "Si_O_Si_bridges": 41, "oxygens_on_one_Si": 14, "O_O_bonds": 0}, "structure_from_the_learned_potentials": {"cell_angstrom": [10.5, 10.5, 30.0], "elements": "O O O O O Si Si O Si Si Si Si O O O O O O Si O O O Si O Si Si O Si Si O O O O O O Si O O O O Si O O O O Si Si Si O O O Si Si Si O O O O O O O Si O O O Si O O Si Si O O Hf Hf O Hf Hf O Hf O O O O O Hf O O O O Hf O O Hf Hf Hf Hf Hf O Hf O O Hf Hf O O O O O O O O Hf O O Hf O Hf O O O O O Hf O O Hf O O O O O Hf O O O O Hf O Hf O O O Hf O O O O O O Th O Sr Th Th Th Th O O Sr O O O O O O Th", "tags": "1110001010101101001111000100110001011100111010110101001111011100011100002121211222111211111221211111222121112222222222212111111221222111211212221111111111111111111111", "positions_angstrom": [[5.196, 0.986, 11.678], [2.097, 5.75, 10.819], [3.747, 6.937, 15.291], [3.056, 2.138, 5.486], [9.836, 2.84, 7.778], [6.588, 8.017, 8.735], [9.368, 8.195, 12.022], [6.633, 6.939, 7.531], [2.486, 9.124, 10.11], [5.746, 5.693, 7.043], [6.076, 3.624, 11.53], [9.728, 3.36, 6.224], [7.538, 0.55, 10.231], [6.348, 1.58, 15.41], [7.892, 8.933, 8.581], [0.532, 1.674, 9.958], [4.562, 0.267, 6.653], [6.863, 2.815, 7.719], [6.576, 6.725, 11.63], [1.756, 10.173, 11.05], [7.25, 2.58, 11.982], [6.476, 7.249, 10.126], [1.737, 2.535, 6.319], [1.404, 1.349, 7.396], [3.181, 6.99, 6.899], [1.821, 6.524, 9.415], [0.522, 5.616, 8.728], [4.098, 9.515, 7.52], [6.863, 0.985, 11.654], [5.446, 7.255, 17.135], [2.936, 9.624, 8.671], [5.341, 8.984, 8.409], [10.031, 4.957, 6.349], [9.775, 8.905, 13.416], [1.696, 6.51, 6.498], [1.254, 1.171, 11.385], [3.758, 8.56, 10.937], [10.465, 7.003, 11.804], [3.284, 7.019, 8.533], [5.412, 4.876, 8.404], [7.53, 1.936, 16.452], [0.406, 1.069, 12.752], [6.777, 5.081, 11.692], [1.871, 3.975, 7.088], [1.652, 4.843, 16.865], [6.883, 3.196, 6.124], [1.402, 6.326, 12.197], [3.962, 8.051, 12.471], [3.531, 8.483, 6.397], [2.487, 7.398, 12.836], [0.426, 2.668, 5.364], [5.099, 6.228, 15.836], [5.512, 3.273, 8.519], [0.095, 1.511, 8.351], [9.31, 9.224, 10.729], [7.93, 7.37, 12.261], [1.333, 8.008, 9.79], [1.478, 1.687, 15.503], [6.562, 4.777, 5.994], [2.656, 2.011, 11.671], [7.268, 0.085, 12.901], [8.618, 10.056, 9.478], [9.449, 0.382, 8.253], [4.343, 6.039, 6.319], [8.344, 2.953, 5.516], [4.071, 1.935, 12.449], [5.616, 3.077, 10.085], [5.181, 6.959, 12.385], [0.892, 5.282, 7.189], [4.426, 1.811, 6.277], [4.299, 2.592, 7.7], [5.72, 2.302, 5.429], [7.394, 1.747, 24.206], [0.424, 2.724, 20.479], [2.141, 0.603, 24.626], [0.399, 7.998, 20.504], [3.893, 1.754, 24.206], [5.682, 9.451, 20.922], [2.18, 0.177, 19.232], [2.138, 5.857, 24.634], [0.39, 3.007, 22.627], [9.141, 8.297, 24.575], [3.934, 1.498, 18.719], [2.216, 9.406, 20.979], [3.828, 2.91, 20.472], [5.645, 0.603, 24.629], [2.2, 1.617, 20.704], [9.081, 6.841, 20.939], [0.603, 9.362, 19.067], [7.403, 2.809, 20.564], [3.981, 9.324, 18.92], [0.388, 5.532, 22.819], [3.888, 7.007, 24.204], [5.849, 10.329, 14.359], [9.141, 9.664, 23.097], [9.148, 5.436, 19.53], [7.405, 8.077, 20.448], [7.59, 4.099, 19.036], [3.395, 8.64, 16.723], [0.22, 4.128, 19.016], [9.138, 5.855, 24.636], [0.39, 1.75, 24.207], [5.642, 9.668, 23.101], [5.606, 4.108, 20.915], [5.64, 5.859, 24.633], [4.671, 10.179, 16.181], [9.098, 9.332, 20.811], [2.065, 4.114, 20.936], [7.393, 0.282, 22.808], [5.64, 3.045, 24.581], [9.142, 3.042, 24.589], [2.14, 9.671, 23.097], [2.137, 8.298, 24.569], [0.39, 8.258, 22.616], [7.391, 7.004, 24.206], [0.39, 0.285, 22.811], [9.14, 4.414, 23.114], [7.4, 3.005, 22.628], [5.637, 8.299, 24.575], [5.528, 6.949, 20.283], [3.891, 8.259, 22.617], [4.028, 1.409, 13.988], [1.927, 5.482, 18.809], [2.266, 6.865, 20.447], [9.001, 1.124, 16.304], [5.616, 0.174, 19.13], [6.497, 6.254, 15.009], [7.395, 8.254, 22.619], [3.89, 5.531, 22.82], [5.761, 1.599, 20.504], [3.894, 0.285, 22.813], [5.641, 4.419, 23.111], [2.142, 3.044, 24.581], [9.163, 4.091, 21.07], [9.035, 1.661, 20.286], [7.202, 9.338, 18.8], [0.389, 7.006, 24.203], [9.524, 6.157, 15.608], [3.866, 8.07, 20.557], [9.139, 0.598, 24.627], [0.161, 6.656, 18.937], [7.393, 5.531, 22.82], [2.138, 4.418, 23.11], [3.892, 3.007, 22.624], [2.376, 10.417, 17.218], [1.758, 8.714, 15.433], [0.628, 1.503, 18.717], [7.734, 6.727, 18.743], [1.117, 5.336, 13.429], [1.292, 6.46, 15.404], [2.639, 7.104, 17.789], [10.456, 3.153, 16.766], [5.688, 5.324, 18.649], [7.936, 7.653, 16.44], [9.245, 0.036, 18.508], [3.519, 1.647, 16.213], [3.662, 4.306, 18.992], [4.915, 4.77, 16.53], [8.055, 4.707, 14.196], [7.096, 9.16, 15.232], [4.767, 3.444, 12.469], [9.618, 9.112, 16.7], [7.02, 1.399, 17.987], [8.02, 3.459, 16.27], [4.444, 9.173, 13.489], [0.157, 10.397, 14.78]]}, "structure_after_r2SCAN": {"cell_angstrom": [10.5, 10.5, 30.0], "elements": "O O O O O Si Si O Si Si Si Si O O O O O O Si O O O Si O Si Si O Si Si O O O O O O Si O O O O Si O O O O Si Si Si O O O Si Si Si O O O O O O O Si O O O Si O O Si Si O O Hf Hf O Hf Hf O Hf O O O O O Hf O O O O Hf O O Hf Hf Hf Hf Hf O Hf O O Hf Hf O O O O O O O O Hf O O Hf O Hf O O O O O Hf O O Hf O O O O O Hf O O O O Hf O Hf O O O Hf O O O O O O Th O Sr Th Th Th Th O O Sr O O O O O O Th", "tags": "1110001010101101001111000100110001011100111010110101001111011100011100002121211222111211111221211111222121112222222222212111111221222111211212221111111111111111111111", "positions_angstrom": [[5.162, 0.986, 11.538], [2.121, 5.68, 10.722], [3.939, 6.627, 14.673], [3.056, 2.138, 5.486], [9.836, 2.84, 7.778], [6.588, 8.017, 8.735], [9.369, 8.183, 11.954], [6.633, 6.939, 7.531], [2.485, 9.148, 10.132], [5.746, 5.693, 7.043], [6.056, 3.629, 11.516], [9.728, 3.36, 6.224], [7.532, 0.611, 10.111], [6.478, 1.642, 14.878], [7.892, 8.933, 8.581], [0.504, 1.757, 9.919], [4.562, 0.267, 6.653], [6.863, 2.815, 7.719], [6.55, 6.742, 11.626], [1.674, 10.217, 10.976], [7.228, 2.565, 11.938], [6.45, 7.262, 10.122], [1.737, 2.535, 6.319], [1.404, 1.349, 7.396], [3.181, 6.99, 6.899], [1.836, 6.528, 9.373], [0.522, 5.616, 8.728], [4.098, 9.515, 7.52], [6.832, 0.984, 11.527], [5.656, 7.084, 16.489], [2.936, 9.624, 8.671], [5.341, 8.984, 8.409], [10.031, 4.957, 6.349], [9.826, 8.806, 13.362], [1.696, 6.51, 6.498], [1.218, 1.226, 11.31], [3.692, 8.66, 11.098], [10.38, 6.914, 11.646], [3.284, 7.019, 8.533], [5.412, 4.876, 8.404], [7.678, 2.009, 15.878], [0.346, 1.14, 12.645], [6.743, 5.092, 11.622], [1.871, 3.975, 7.088], [2.031, 4.53, 16.471], [6.883, 3.196, 6.124], [1.303, 6.207, 12.034], [3.856, 7.984, 12.591], [3.531, 8.483, 6.397], [2.354, 7.273, 12.752], [0.426, 2.668, 5.364], [5.332, 6.015, 15.221], [5.512, 3.273, 8.519], [0.095, 1.511, 8.351], [9.306, 9.251, 10.704], [7.938, 7.357, 12.211], [1.364, 7.999, 9.809], [1.539, 1.933, 15.142], [6.562, 4.777, 5.994], [2.634, 2.045, 11.55], [7.19, -0.053, 12.666], [8.613, 10.068, 9.451], [9.449, 0.382, 8.253], [4.343, 6.039, 6.319], [8.344, 2.953, 5.516], [4.045, 1.928, 12.31], [5.603, 3.066, 10.076], [5.159, 7.03, 12.355], [0.892, 5.282, 7.189], [4.426, 1.811, 6.277], [4.299, 2.592, 7.7], [5.72, 2.302, 5.429], [7.482, 1.728, 23.586], [0.499, 2.696, 19.896], [2.229, 0.584, 24.005], [0.525, 7.982, 19.888], [3.981, 1.734, 23.585], [5.732, 9.418, 20.304], [2.225, 0.169, 18.615], [2.226, 5.838, 24.013], [0.478, 2.987, 22.007], [9.229, 8.277, 23.955], [3.914, 1.511, 18.16], [2.306, 9.399, 20.367], [3.977, 2.808, 19.886], [5.733, 0.584, 24.009], [2.27, 1.599, 20.132], [9.2, 6.86, 20.333], [0.677, 9.356, 18.474], [7.464, 2.789, 19.934], [3.988, 9.295, 18.301], [0.476, 5.513, 22.198], [3.976, 6.988, 23.583], [5.84, 10.356, 14.196], [9.229, 9.645, 22.476], [9.265, 5.46, 18.942], [7.467, 8.098, 19.837], [7.715, 4.106, 18.429], [3.588, 8.676, 16.174], [0.334, 4.131, 18.477], [9.226, 5.836, 24.016], [0.478, 1.73, 23.586], [5.73, 9.649, 22.48], [5.736, 4.079, 20.329], [5.728, 5.84, 24.012], [4.982, 10.37, 16.21], [9.164, 9.345, 20.195], [2.166, 4.132, 20.301], [7.481, 0.262, 22.188], [5.728, 3.026, 23.96], [9.229, 3.022, 23.968], [2.228, 9.651, 22.477], [2.225, 8.279, 23.949], [0.478, 8.239, 21.996], [7.479, 6.985, 23.585], [0.478, 0.266, 22.19], [9.228, 4.395, 22.494], [7.488, 2.985, 22.007], [5.725, 8.28, 23.955], [5.624, 6.928, 19.678], [3.979, 8.24, 21.997], [3.983, 1.323, 13.81], [2.098, 5.369, 18.413], [2.379, 6.855, 19.908], [9.135, 1.176, 15.797], [5.664, 0.148, 18.249], [6.758, 6.052, 14.436], [7.483, 8.234, 21.999], [3.978, 5.512, 22.2], [5.83, 1.589, 19.749], [3.982, 0.266, 22.193], [5.728, 4.4, 22.49], [2.23, 3.025, 23.96], [9.245, 4.104, 20.463], [9.134, 1.666, 19.747], [7.269, 9.355, 18.196], [0.477, 6.987, 23.582], [9.807, 5.983, 15.368], [3.984, 8.084, 19.953], [9.227, 0.579, 24.006], [0.352, 6.612, 18.348], [7.48, 5.512, 22.199], [2.226, 4.398, 22.489], [3.98, 2.988, 22.003], [2.444, 10.474, 16.539], [1.876, 8.508, 15.128], [0.692, 1.499, 18.132], [7.851, 6.748, 18.147], [0.971, 5.127, 13.165], [1.608, 6.279, 15.131], [2.924, 6.995, 17.232], [10.45, 3.296, 16.258], [5.812, 5.317, 18.073], [8.164, 7.548, 15.83], [9.276, 0.069, 18.016], [3.486, 2.118, 15.901], [3.856, 4.214, 18.438], [5.105, 4.567, 15.96], [8.624, 4.699, 13.546], [7.045, 9.125, 14.978], [4.726, 3.438, 12.42], [9.693, 9.142, 16.253], [7.164, 1.495, 17.413], [8.14, 3.518, 15.618], [4.222, 9.066, 13.757], [0.439, 10.367, 14.625]]}, "run_times": ["melt and quench of 2 cells with the learned potential PET-MAD, 64 runs (166 atoms): 2,112 to 5,669 s each on 4 vCPUs (AMD EPYC, Intel Xeon).", "r²SCAN relaxation, 128 runs (166 atoms): 172 to 1,540 s each on 16 vCPUs (AMD EPYC, Intel Xeon).", "HSE06 single point, 4 runs (166 atoms): 456 to 964 s each on 16 vCPUs (AMD EPYC, Intel Xeon)."]}